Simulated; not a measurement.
{"formula": "YZr2Ga2", "space_group": "P4/mbm", "property": "plasma frequency and Fermi velocity", "method": {"name": "r²SCAN", "program": "The DFT code and BoltzTraP2 26.3.1", "known_error": "In our tests on 28 metals, its plasma frequencies missed the measured ones by 13% in the median and were mostly too high, most of all in the magnets Fe and FeSn, at 1.7 and 2.6 times the measured."}, "notes": ["BoltzTraP2 interpolated the bands from 110 irreducible k-points. The sums over the Fermi surface are at 300 K, without spin–orbit coupling. The plasma frequency is Drude's, unscreened. All electrons are taken to have one mean free path λ, which isn't calculated. Correlations that make electrons heavier are left out.", "These are the figures of the magnetic order that is given, and can change much with that order."], "caution": "The crystal's structure or ground state is in some doubt; see the notes after the results.", "structure": {"cell": {"a": 7.525, "c": 3.776}, "sites": [["Y", "2a", 0, 0, 0], ["Zr", "4h", 0.1756, 0.6756, 0.5], ["Ga", "4g", 0.3804, 0.8804, 0]], "relaxed_in": "r²SCAN", "starting_structure": "a calculated one from the Alexandria database"}, "values": {"plasma_frequency_eV": 2.94, "rms_fermi_velocity_1e5_m_per_s": 3.02, "resistivity_times_mean_free_path_1e-16_ohm_m2": 18.9, "lowest_plasma_frequency_eV": 2.66, "highest_plasma_frequency_eV": 3.42, "resistivity_times_mean_free_path_along_best_axis_1e-16_ohm_m2": 15.1, "resistivity_times_mean_free_path_along_worst_axis_1e-16_ohm_m2": 21.6, "spin_polarisation_of_current_percent": 43}, "ground_state": {"method": "r²SCAN", "program": "dft", "energy_above_hull_meV_per_atom": 101, "magnetic_order": "ferromagnetic", "kind_of_order_is_decided_in_this_method": false}, "notes_on_the_results": {"notes": ["The plasma frequency is 2.66 eV in the ab plane and 3.42 along c, with a root mean square of 2.94.", "The resistivity times λ is 21.6 × 10⁻¹⁶ Ω m² in the ab plane and 15.1 along c, with a harmonic mean of 18.9.", "The mean plasma frequency is 2.48 eV for the majority spin and 1.58 eV for the minority spin, which add in squares. In these sums the two spins have 0.45 and 0.33 states per eV and atom, with root-mean-square velocities of 3.35 and 2.49 × 10⁵ m/s. With one relaxation time, the current's spin polarisation is 43%, in favour of the majority spin.", "The remaining notes are on the crystal's structure and ground state.", "The magnetic order is undecided, since the lowest states are too close to rank with confidence. DFT often gives a metal weak moments that the real one lacks, so this one's may not be real."]}, "run_times": {"this_property": ["r²SCAN single point with band energies, 3 runs (10 atoms, 400 k-points, spin-polarised): from 16 s (bands at 48 k-points) to 64 s (bands at 320 k-points) on 16 vCPUs (Intel Xeon), summing to 1.8 min.", "BoltzTraP2, band interpolation and Boltzmann transport, 2 runs (10 atoms): 6 s (21 bands, 48 irreducible k-points) and 6 s (22 bands, 110 irreducible k-points) on 4 vCPUs (Intel Xeon).", "Together these used 29 vCPU-minutes."]}}